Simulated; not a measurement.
{"film": "amorphous In–Zn oxide (In:Zn = 1:1)", "defect": "one H in an oxygen vacancy", "method": "Plane-wave PAW DFT in VASP 6.6.1, with the potentials In_d, Ga_d_GW, Zn, O and H, at 450 eV, in a periodic amorphous cell of about 72 metal atoms, made self-consistent at the one k-point (¼, ¼, ¼). Each run begins with a rough one in PBEsol, which in a charged cell gives a BRMIX warning, as it starts from neutral atoms. Every run is a single point at a structure that r²SCAN relaxed in our DFT code, in a cell that a learned potential had quenched. A defect's structure is a minimum from a search about one site. It needn't be the lowest there, nor its charge the stable one. The cell has one defect for about 100 O, and a uniform background cancels any charge. Its O are matched to the perfect film's by the least movement, which also names any vacant site, and a distance from the defect is from the nearest of that site and its H. r²SCAN and LAK are meta-GGAs, and HSE06 is a screened hybrid. A shift is a core electron's binding energy, as XPS sees it, less its element's mean in the perfect cell. An initial-state shift has no hole, and is that of the depth of r²SCAN's 1s level, for the metals too. A shift with the hole comes from the cost in total energy of taking an electron from one atom's O 1s, In 3d, Ga 2p or Zn 2p shell and out of the cell, while the valence electrons relax, without spin, and the atoms and the other core electrons are held. That cost less the 1s level's depth is set against its mean over eight O, or two atoms of that metal, drawn at random from the perfect cell, and the difference is added to the initial-state shift. A defect's cell is aligned with the perfect one on the levels of the half of the atoms that lie furthest from the defect. The atoms described are any hydroxyl's O, the nearest metal to any H on metal and, where electrons are trapped, the nearby metal or pair of metals whose spheres gain most s electrons in r²SCAN. Beside an H, those must also match the metals that hold the electrons in our DFT code. If that leaves no O or no metal, the most changed one is added, which is that within 4 Å whose 1s level the defect moves most, up or down. In, Ga and Zn count as bonded to O within 2.65, 2.35 and 2.5 Å, and to H within 2.45, 2.2 and 2.25, and H to O within 1.3.", "film's_making": "The film is modelled by 7 cubic, periodic and stoichiometric cells of 162 atoms, with no surface and no hydrogen of their own. A learned potential cooled each from a melt, at 10 K/ps from 1,900 to 700 K, at no pressure. 5 more of this film's cells were dropped for beginning to crystallise. r²SCAN relaxed the cells to zero pressure, though a cube keeps a shear stress of about 1 GPa, and aged them: it put a vacancy (neutral, and +2) or a proton at each O, or a hydride beside each metal atom, relaxed, undid that and relaxed again, and kept any form that was over 0.04 eV lower with no O–O or metal–metal bond. A wider search can still find lower ones. A sputtered or ALD film isn't made so, and its structure may differ.", "known_errors": "An initial-state shift can have the wrong sign beside a defect: in our first 450 or so defects, r²SCAN's hole added 0.4 to 1.0 eV at a hydroxyl, and took 0.3 to 1.0 eV from a metal with trapped electrons, 0.2 ± 0.1 from a hydride's metal and 0.1 ± 0.2 from an O beside a vacancy. Beside a charged defect that was alone, with no free carriers, the shifts would be roughly 0.2 eV higher for each positive charge and lower for each negative one, which can be 100% of them, and that isn't added. The few drawn atoms leave the zero of the shifts with a hole unsure by about 0.04 eV, or 8% of a shift of 0.5 eV. In five defects' cells, a cutoff of 600 eV or four k-points moved r²SCAN's shifts by at most 0.01 eV, or 2% of their mean size. Between gases, such shifts were within about 5% of those of PySCF with all electrons, though each metal had only two or three gases. No larger cell was tried, and no second code has repeated a film.", "lab_check": "Against hydroxyls' measured O 1s shifts in eight crystalline hydroxides and oxyhydroxides, r²SCAN's were 14% (0.16 eV) off on average, mostly too small, which passes our bar of 25%. LAK's and HSE06's were 12% off. In amorphous InGaZnO₄, ZnGa₂O₄ and ZnAl₂O₄, seven separations of O 1s from a metal's line, less the same in that metal's own oxide, were 92% (0.23 eV) off in r²SCAN, which misses that bar, though the sources themselves scatter by 0.1 to 0.3 eV. The shifts of metal–metal bonds in GaSe and InSe had the right sign and were 33% too small, but are too few for a test. No shift at a vacancy or a hydride was checked.", "series": "XPS shifts: single H atoms in oxygen vacancies in amorphous In–Zn oxide (In:Zn = 1:1)", "cell": {"name": "cell 1, site 74", "atoms_with_no_defect": "In36 Zn36 O90", "side_Å": 12.82, "film's_density_g/cm³": 6.32}, "charge": "−1", "hydrogen_is": "H on metal", "metals_about_the_vacant_site_in_the_perfect_film": "In2Zn", "atoms_within_4_Å_of_the_defect_or_described_below,_by_their_numbers_in_this_cell,_xyz_in_Å": "the vacant site: -0.76 0.11 -0.28; H 161: 0.00 0.00 0.00; In 10: -0.61 0.83 1.47; In 20: 0.70 -0.30 -1.88; O 143: -2.65 0.54 0.56; Zn 61: -2.54 0.37 -1.42; O 91: -1.02 0.54 -2.75; O 122: 1.62 -1.94 -0.75; O 81: 2.00 1.26 -1.54; O 142: 1.46 1.83 1.65; O 139: -0.60 -2.47 1.46; O 148: -0.73 -2.09 -2.26; In 30: -0.28 -3.01 -0.45; Zn 36: 2.73 1.41 0.24; O 115: 0.07 -0.03 3.32; O 106: -1.33 2.81 1.69; O 90: -3.81 -1.12 -1.38; Zn 40: 2.80 -1.91 0.80; Zn 48: 0.43 -1.89 2.98; Zn 44: -3.21 2.40 1.10; O 74: -2.06 3.28 -1.49; O 129: 3.78 -0.24 0.44; In 26: -4.46 -0.90 0.58; O 137: -3.59 1.47 -2.69; In 29: -4.23 1.10 3.39", "about_this_form": ["This form is a minimum in r²SCAN, but not in HSE06. Relaxing it in HSE06 in our DFT code led to another structure, with a move of 0.6 Å and a formation energy about 0.1 eV lower. All values here, HSE06's included, are at r²SCAN's structure.", "In r²SCAN this form's highest filled level lies over the conduction edge or within 0.3 eV of it, so in a larger cell the band may take its electrons.", "Its H is bonded as at charge +1, and metals nearby trap the two further electrons. Except in Ga-rich films with no In, such forms nearly always lie over their site's form at +1 in HSE06, even with the Fermi level at the conduction edge."], "atoms": [{"line": "O 1s of atom 91", "is": "the most changed O within 4 Å", "neighbours_(and_how_many_O_each_metal_has)": "Zn at 2.03 Å (4 O), Zn at 2.07 Å (4 O), In at 2.10 Å (5 O), In at 2.18 Å (6 O)", "from_the_defect_Å": 2.52, "in_the_perfect_film": "Zn at 1.94 Å (4 O), Zn at 2.07 Å (4 O), In at 2.12 Å (6 O), In at 2.14 Å (6 O)", "moved_from_there_Å": 0.29, "initial-state_shift_in_r²SCAN_eV": -0.07, "of_which_the_change_from_the_perfect_film_eV": 0.39, "shift_with_the_hole_eV": {"r²SCAN": -0.08, "LAK": -0.11, "HSE06": -0.09}}, {"line": "In 3d of atom 10", "is": "the nearest metal to an H on metal", "neighbours": "O at 2.11, 2.15, 2.25 and 2.31 Å; H at 1.80 Å; nearest metal Zn at 3.06 Å", "from_the_defect_Å": 1.8, "in_the_perfect_film": "O at 2.02, 2.15, 2.18, 2.24 and 2.30 Å; nearest metal Zn at 3.10 Å", "moved_from_there_Å": 0.17, "initial-state_shift_in_r²SCAN_eV": 0.7, "of_which_the_change_from_the_perfect_film_eV": 0.38, "shift_with_the_hole_eV": {"r²SCAN": 0.52, "LAK": 0.51, "HSE06": 0.53}}, {"line": "In 3d of atom 29", "is": "a metal with a share of the trapped electrons", "neighbours": "O at 2.13, 2.15 and 2.25 Å; nearest metal Zn at 2.82 Å", "from_the_defect_Å": 5.15, "in_the_perfect_film": "O at 2.08, 2.11, 2.12, 2.14 and 2.21 Å; nearest metal In at 3.24 Å", "moved_from_there_Å": 0.99, "s_electrons_gained_in_r²SCAN": 0.2, "initial-state_shift_in_r²SCAN_eV": 0.12, "of_which_the_change_from_the_perfect_film_eV": 0.09, "shift_with_the_hole_eV": {"r²SCAN": -0.55, "LAK": -0.59, "HSE06": -0.63}}], "other_atoms_within_4_Å": {"columns": "the atom (and its neighbours), its distance from the defect in Å, its initial-state shift in r²SCAN, and the change in that from the perfect film, in eV", "rows": ["In 20 (5 O and 1 H, was 6 O) 2.03 -0.05 0.59", "O 143 (In2Zn2, was In2Zn) 2.11 -0.01 -0.16", "Zn 61 (4 O) 2.13 -0.15 0.03", "O 122 (In3Zn) 2.64 -0.01 0.17", "O 81 (InZn2) 2.82 -0.23 0.13", "O 142 (In2Zn2) 2.87 0.48 -0.05", "O 139 (InZn2) 2.93 -0.30 0.05", "O 148 (In3Zn) 2.96 0.15 0.20", "In 30 (5 O) 3.06 -0.05 0.13", "Zn 36 (4 O) 3.08 -0.02 0.06", "O 115 (In3Zn) 3.32 0.47 -0.12", "O 106 (In2Zn, was In2Zn2) 3.39 0.22 -0.12", "O 90 (In2Zn) 3.47 -0.57 -0.26", "Zn 40 (4 O) 3.48 0.09 0.10", "Zn 48 (4 O) 3.55 -0.23 0.02", "Zn 44 (3 O, was 4 O) 3.63 0.43 0.06", "O 74 (In2Zn) 3.63 -0.18 0.00", "O 129 (In2Zn2) 3.81 -0.03 0.07", "In 26 (5 O, was 4 O) 3.93 0.07 -0.26", "O 137 (InZn3) 3.96 -0.31 -0.13"]}, "initial-state_shifts_in_r²SCAN_of_the_cell's_89_O": {"mean_change_from_the_perfect_film_of_the_13_within_4_Å_eV": 0.01, "greatest_eV": {"here": 0.48, "at_the_same_sites_in_the_perfect_film": 0.59}, "number_over_+0.8_eV": {"here": 0, "at_the_same_sites_in_the_perfect_film": 0}}, "rough_addition_to_the_shifts_beside_the_defect_if_it_were_alone,_with_no_background_or_free_carriers,_as_a_point_charge_in_the_film's_calculated_static_permittivity_eV": -0.18, "mean_seconds_for_one_hole_on_16_vCPUs,_with_the_last_two_starting_from_r²SCAN's_orbitals": {"the start in PBEsol": 180, "r²SCAN": 399, "LAK": 448, "HSE06": 1810}, "run_times": ["r²SCAN ground state, with core levels and field gradients, in VASP, 2 runs (162 atoms): 513 to 546 s each on 16 vCPUs (Intel Xeon).", "single points with a core hole in r²SCAN, then LAK, then HSE06, in VASP, 3 runs (162 atoms): 2,141 to 3,382 s each on 16 vCPUs (AMD EPYC).", "LAK ground state, with core levels and field gradients, in VASP (162 atoms): 654 s on 16 vCPUs (AMD EPYC).", "HSE06 ground state, with core levels and field gradients, in VASP (162 atoms): 2,917 s on 16 vCPUs (AMD EPYC)."]}